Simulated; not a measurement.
{"material": "amorphous SiO₂/largely crystalline HfO₂ with an oxide layer of Bi", "family": "dipole layers between amorphous silica and largely crystalline hafnia", "design": {"dopant": "Bi", "codopant": null, "share": 50}, "added_cations_1e14_per_cm2": {"Bi": 7.26}, "method": "Learned potentials made this structure. NEP89 quenched the two films, and PET-MAD relaxed them, and then, with every mass set to 25 u, melted the middle of the stack at 5000 K, held it at 3200 K for 4.5 ps, cooled it to 1400 K in 9 ps and then to 100 K, and relaxed it. r²SCAN at 500 eV (PAW, Γ point, dipole correction) then relaxed it for up to 12 steps, towards 0.12 eV/Å. Atoms tagged 0 stayed where the potentials put them, and those tagged 2 moved as one body. The undoped stacks' and crystalline oxides' values were calculated beforehand in the DFT code, with the same PAW files. A threshold shift is the vacuum step of a blank, which is the same stack with a layer of HfO₂, less this stack's.", "check_against_measurements": "This method missed its check: for six elements, differences between mean shifts were 0.32 V off, where 0.25 was allowed and predicting no change gives 0.44. That supports a large change's direction, and not its size. The other quantities are unchecked. No measured shift was compared for Bi.", "limits": "There is no silicon channel, gate metal or fixed charge, and the layer was put at the interface by hand. The potentials have no explicit long-range electrostatics. PET-MAD's energies favour large dipoles more than r²SCAN's do, so it probably exaggerates differences between layers. The slab's free faces can set its gap. The melt's height is fixed by an assumed volume for each oxide, which the added thickness mostly repeats.", "note": "This is one small glass. Its step scatters from glass to glass by 0.6 to 1.2 V, depending on the layer, so only the mean of many is a prediction. A state's shares are as the DFT code divides it among the atoms, and another division would give other shares.", "zero_of_the_shifts": "The blank only adds HfO₂ to HfO₂, which should shift nothing, yet its vacuum step lies 0.26 ± 0.05 V from that of the stack with no layer, for an unknown cause. So the zero of these shifts is unsure by about that much, and those from the blank were mostly more negative than the measured ones.", "threshold_shift_of_all_cells_V": {"mean": -0.673, "standard_error": 0.064, "cells": 128, "mean_from_the_stack_with_no_layer": -0.408}, "r2SCAN": {"vacuum_step_hafnia_less_silica_eV": -2.065, "slab_gap_eV": 3.458, "highest_filled_state_shares": {"Si": 0.03, "O": 0.81, "Hf": 0.02, "Bi": 0.14}, "lowest_empty_state_shares": {"Si": 0.02, "O": 0.45, "Hf": 0.02, "Bi": 0.51}, "threshold_shift_V": 0.692, "largest_force_left_eV_per_angstrom": 0.062, "dopants": {"Bi": {"effective_coordination_number": 3.87, "oxygen_bond_angstrom": 2.216, "share_of_its_oxygens_on_Si": 0.52, "share_of_its_oxygens_on_Hf": 0.44}}, "Si_O_Si_bridges": 39, "oxygens_on_one_Si": 18, "O_O_bonds": 0}, "structure_from_the_learned_potentials": {"cell_angstrom": [10.5, 10.5, 30.0], "elements": "Si Si Si O Si O Si O O O O Si Si Si Si O O Si O Si Si O O Si O Si O O Si O O Si O Si O Si Si O Si Si Si O O O O O O O O Si O O O O Si O O O O O O O O O O O O O O O O O O Hf Hf O O O O O O O O O Hf O O O O O O O O Hf O O O Hf O Hf O O Hf O Hf Hf Hf O O O Hf O O Hf Hf O O Hf O O Hf Hf O O O Hf Hf O O Hf Hf O Hf O O O O Hf Hf O O Hf O O O O Bi O O Bi O O O Bi O O O Bi Bi Bi O Bi O Bi", "tags": "10111100011101110101110110100110100001000111000001010100100100000101011121111211211122212221211122121122112222222211222211212111121121211212122111111111111111111111", "positions_angstrom": [[3.299, 7.183, 11.503], [4.583, 10.281, 6.389], [5.862, 5.875, 11.228], [0.618, 1.158, 11.434], [6.887, 8.301, 14.586], [8.368, 4.021, 10.326], [7.96, 3.932, 8.775], [3.571, 0.845, 5.631], [2.392, 4.998, 7.893], [3.128, 0.338, 12.7], [6.08, 6.876, 9.973], [8.984, 8.29, 12.397], [2.43, 1.911, 6.148], [3.866, 10.265, 11.35], [4.316, 3.284, 10.543], [3.136, 0.627, 10.146], [4.439, 0.126, 7.992], [1.92, 3.762, 16.059], [9.932, 1.533, 7.648], [8.129, 4.096, 11.923], [10.132, 0.052, 10.874], [4.743, 6.606, 12.173], [4.771, 2.489, 9.17], [4.682, 9.741, 15.723], [5.176, 4.614, 10.525], [3.667, 1.329, 8.794], [3.069, 6.407, 10.089], [2.744, 3.464, 5.72], [8.448, 7.494, 6.946], [9.993, 7.652, 13.485], [5.451, 0.017, 11.415], [3.612, 7.319, 6.676], [2.431, 6.995, 12.863], [7.721, 10.218, 6.208], [0.664, 5.128, 6.028], [2.115, 6.365, 8.725], [6.062, 6.389, 8.415], [9.49, 4.414, 12.756], [2.249, 4.91, 6.269], [8.604, 1.15, 8.501], [9.87, 1.815, 6.044], [2.698, 3.359, 10.594], [0.241, 9.3, 9.991], [9.107, 7.547, 10.938], [9.361, 3.34, 5.706], [0.924, 1.578, 5.579], [7.606, 2.42, 8.316], [9.434, 7.773, 8.224], [8.337, 8.736, 5.906], [10.119, 7.813, 9.665], [4.711, 6.505, 7.555], [4.581, 2.635, 12.039], [7.852, 10.403, 7.82], [9.419, 9.859, 12.194], [9.651, 4.77, 6.45], [9.295, 4.494, 8.023], [0.698, 6.619, 9.49], [6.132, 10.405, 5.863], [3.072, 6.178, 5.62], [8.576, 5.06, 15.61], [4.128, 8.732, 6.09], [7.008, 7.414, 7.64], [8.808, 6.131, 6.116], [6.715, 4.896, 8.404], [2.352, 7.602, 7.686], [7.997, 8.452, 15.766], [8.712, 0.802, 5.464], [3.472, 8.724, 11.112], [2.51, 1.845, 7.775], [8.97, 0.788, 10.015], [7.1, 5.38, 12.128], [0.856, 3.373, 14.864], [8.613, 1.633, 24.462], [3.355, 6.882, 20.407], [3.05, 10.184, 20.409], [4.447, 5.028, 20.831], [7.482, 7.704, 18.809], [8.583, 3.383, 22.508], [6.789, 10.078, 19.73], [2.074, 5.528, 19.636], [0.929, 8.619, 24.536], [5.728, 4.6, 17.086], [0.314, 8.267, 16.346], [2.222, 2.629, 17.196], [4.738, 5.121, 22.992], [8.617, 8.625, 24.472], [8.58, 10.372, 22.516], [9.078, 2.287, 16.394], [5.858, 3.374, 22.696], [3.368, 1.625, 24.474], [8.586, 6.883, 22.506], [9.402, 8.656, 20.889], [0.613, 6.877, 22.706], [5.743, 1.344, 19.309], [4.367, 1.562, 20.907], [9.86, 5.2, 20.738], [3.369, 8.616, 24.462], [7.327, 6.874, 24.088], [9.802, 6.813, 18.595], [9.993, 5.129, 22.993], [5.361, 8.996, 16.988], [7.749, 4.015, 18.553], [7.322, 3.378, 24.088], [3.334, 6.854, 22.514], [8.585, 6.819, 20.348], [9.143, 8.39, 17.391], [9.993, 8.624, 23.005], [3.328, 10.378, 22.517], [3.329, 3.365, 22.508], [3.367, 5.112, 24.468], [9.994, 1.626, 23.0], [0.927, 1.627, 24.53], [0.924, 5.127, 24.526], [7.325, 10.376, 24.096], [4.716, 2.702, 16.47], [7.221, 5.334, 20.527], [0.606, 3.376, 22.71], [2.078, 10.372, 24.105], [6.178, 8.622, 24.52], [0.607, 10.374, 22.722], [8.69, 3.427, 20.294], [5.799, 4.92, 19.086], [6.172, 5.125, 24.517], [4.351, 10.34, 18.917], [8.614, 5.133, 24.459], [0.474, 5.223, 18.617], [5.638, 8.619, 18.879], [4.646, 8.556, 20.848], [3.388, 4.016, 15.437], [2.077, 6.868, 24.099], [7.526, 3.653, 16.523], [5.876, 9.608, 14.584], [4.737, 1.626, 22.998], [2.157, 8.456, 20.086], [6.175, 1.631, 24.521], [10.352, 3.348, 18.919], [6.159, 2.928, 15.146], [4.745, 8.62, 22.995], [8.642, 10.493, 20.364], [5.853, 10.375, 22.712], [1.855, 1.087, 19.701], [2.077, 3.372, 24.097], [5.859, 6.871, 22.697], [7.326, 1.935, 20.364], [5.977, 6.98, 14.763], [4.236, 0.784, 15.856], [10.174, 5.575, 14.386], [9.33, 10.066, 18.469], [7.515, 8.286, 13.072], [9.822, 1.876, 14.526], [6.31, 1.867, 17.505], [4.779, 6.735, 18.908], [1.237, 5.062, 16.784], [5.997, 1.385, 13.012], [4.616, 3.181, 18.868], [0.596, 0.484, 15.408], [3.443, 8.719, 15.231], [2.173, 2.244, 12.34], [1.169, 9.088, 14.609], [2.952, 3.216, 20.305], [9.765, 1.631, 20.85], [0.525, 1.411, 17.972], [7.587, 2.665, 12.416], [3.955, 6.594, 14.569]]}, "structure_after_r2SCAN": {"cell_angstrom": [10.5, 10.5, 30.0], "elements": "Si Si Si O Si O Si O O O O Si Si Si Si O O Si O Si Si O O Si O Si O O Si O O Si O Si O Si Si O Si Si Si O O O O O O O O Si O O O O Si O O O O O O O O O O O O O O O O O O Hf Hf O O O O O O O O O Hf O O O O O O O O Hf O O O Hf O Hf O O Hf O Hf Hf Hf O O O Hf O O Hf Hf O O Hf O O Hf Hf O O O Hf Hf O O Hf Hf O Hf O O O O Hf Hf O O Hf O O O O Bi O O Bi O O O Bi O O O Bi Bi Bi O Bi O Bi", "tags": "10111100011101110101110110100110100001000111000001010100100100000101011121111211211122212221211122121122112222222211222211212111121121211212122111111111111111111111", "positions_angstrom": [[3.208, 7.132, 11.488], [4.583, 10.281, 6.389], [5.788, 5.876, 11.214], [0.525, 0.974, 11.706], [6.625, 8.12, 14.356], [8.361, 4.015, 10.317], [7.96, 3.932, 8.775], [3.571, 0.845, 5.631], [2.392, 4.998, 7.893], [3.158, 0.353, 12.675], [6.061, 6.877, 9.973], [8.774, 8.149, 12.282], [2.43, 1.911, 6.148], [3.772, 10.222, 11.288], [4.27, 3.28, 10.523], [3.039, 0.61, 10.104], [4.439, 0.126, 7.992], [1.641, 3.49, 15.797], [9.932, 1.533, 7.648], [8.007, 4.025, 11.883], [10.054, -0.029, 10.928], [4.662, 6.607, 12.149], [4.771, 2.489, 9.17], [4.407, 9.516, 15.462], [5.1, 4.626, 10.501], [3.667, 1.329, 8.794], [3.078, 6.391, 10.056], [2.744, 3.464, 5.72], [8.448, 7.494, 6.946], [9.747, 7.504, 13.398], [5.356, -0.072, 11.244], [3.612, 7.319, 6.676], [2.297, 6.792, 12.788], [7.721, 10.218, 6.208], [0.664, 5.128, 6.028], [2.115, 6.365, 8.725], [6.062, 6.389, 8.415], [9.344, 4.257, 12.762], [2.249, 4.91, 6.269], [8.604, 1.15, 8.501], [9.87, 1.815, 6.044], [2.653, 3.34, 10.565], [0.202, 9.23, 10.072], [9.01, 7.428, 10.843], [9.361, 3.34, 5.706], [0.924, 1.578, 5.579], [7.606, 2.42, 8.316], [9.434, 7.773, 8.224], [8.337, 8.736, 5.906], [10.096, 7.758, 9.662], [4.711, 6.505, 7.555], [4.548, 2.611, 12.007], [7.852, 10.403, 7.82], [9.19, 9.736, 12.144], [9.651, 4.77, 6.45], [9.295, 4.494, 8.023], [0.699, 6.592, 9.498], [6.132, 10.405, 5.863], [3.072, 6.178, 5.62], [8.368, 4.958, 15.553], [4.128, 8.732, 6.09], [7.008, 7.414, 7.64], [8.808, 6.131, 6.116], [6.715, 4.896, 8.404], [2.352, 7.602, 7.686], [7.76, 8.351, 15.492], [8.712, 0.802, 5.464], [3.261, 8.698, 11.168], [2.51, 1.845, 7.775], [9.007, 0.8, 10.013], [7.003, 5.313, 12.112], [0.523, 3.128, 14.668], [8.247, 1.322, 24.113], [2.995, 6.588, 20.061], [2.71, 9.868, 20.052], [4.088, 4.724, 20.484], [7.156, 7.394, 18.483], [8.216, 3.073, 22.159], [6.471, 9.773, 19.401], [1.705, 5.217, 19.364], [0.562, 8.308, 24.187], [5.376, 4.363, 16.784], [0.079, 8.018, 16.09], [1.959, 2.366, 16.931], [4.371, 4.811, 22.643], [8.25, 8.315, 24.123], [8.214, 10.062, 22.167], [8.662, 2.042, 15.96], [5.491, 3.064, 22.347], [3.001, 1.315, 24.125], [8.219, 6.573, 22.158], [9.061, 8.346, 20.553], [0.246, 6.567, 22.358], [5.419, 1.032, 18.973], [4.013, 1.252, 20.555], [9.513, 4.885, 20.392], [3.002, 8.306, 24.113], [6.96, 6.564, 23.739], [9.485, 6.523, 18.278], [9.626, 4.819, 22.644], [5.157, 8.784, 16.695], [7.396, 3.725, 18.239], [6.955, 3.068, 23.739], [2.967, 6.544, 22.165], [8.245, 6.517, 20.0], [8.883, 8.124, 17.09], [9.627, 8.314, 22.656], [2.961, 10.068, 22.168], [2.962, 3.055, 22.159], [3.0, 4.802, 24.119], [9.627, 1.316, 22.651], [0.56, 1.317, 24.182], [0.557, 4.816, 24.177], [6.958, 10.066, 23.747], [4.396, 2.46, 16.204], [6.87, 5.044, 20.215], [0.239, 3.066, 22.361], [1.711, 10.062, 23.757], [5.811, 8.312, 24.171], [0.24, 10.064, 22.373], [8.346, 3.113, 19.95], [5.451, 4.653, 18.774], [5.806, 4.815, 24.168], [4.026, 10.025, 18.583], [8.247, 4.823, 24.11], [0.124, 4.923, 18.325], [5.324, 8.314, 18.559], [4.294, 8.252, 20.512], [3.071, 3.714, 15.087], [1.71, 6.558, 23.75], [7.232, 3.448, 16.21], [5.568, 9.386, 14.295], [4.37, 1.316, 22.649], [1.8, 8.148, 19.723], [5.808, 1.321, 24.172], [9.992, 3.044, 18.556], [5.826, 2.744, 14.852], [4.378, 8.31, 22.646], [8.316, 10.193, 20.032], [5.486, 10.065, 22.363], [1.511, 0.736, 19.306], [1.711, 3.062, 23.748], [5.492, 6.56, 22.348], [7.001, 1.615, 20.03], [5.792, 6.776, 14.647], [3.933, 0.542, 15.614], [10.006, 5.435, 14.356], [9.063, 9.8, 18.157], [7.268, 8.095, 12.851], [9.536, 1.632, 14.12], [5.996, 1.607, 17.198], [4.41, 6.453, 18.56], [1.026, 4.812, 16.545], [5.91, 1.244, 12.899], [4.292, 2.886, 18.543], [0.243, 0.245, 15.172], [3.186, 8.46, 15.062], [2.177, 2.241, 12.346], [0.924, 8.893, 14.36], [2.604, 2.895, 19.937], [9.436, 1.329, 20.51], [0.183, 1.118, 17.584], [7.46, 2.578, 12.303], [3.769, 6.356, 14.499]]}, "run_times": ["melt and quench of 2 cells with the learned potential PET-MAD, 64 runs (164 atoms): 2,056 to 6,137 s each on 4 vCPUs (AMD EPYC, Intel Xeon).", "r²SCAN relaxation, 128 runs (164 atoms): 102 to 1,683 s each on 16 vCPUs (AMD EPYC, Intel Xeon).", "HSE06 single point, 4 runs (164 atoms): 392 to 1,036 s each on 16 vCPUs (AMD EPYC, Intel Xeon)."]}